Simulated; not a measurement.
{"formula": "Sr3PdSn3Ge2", "space_group": "P-62m", "property": "optical response and colour of a metal", "method": {"name": "r²SCAN", "program": "dft", "known_error": "In our tests on 21 metals, its reflectance near 633 nm missed the measured one by 4 percentage points in the median, but by 19 to 28 in copper, TiN and AuAl₂, and in an earlier test by 38 in VN."}, "notes": ["The spectrum is that of independent particles, without local fields or spin–orbit coupling. The free electrons' damping isn't calculated, but taken as 0.1 eV. The transitions between bands are smeared by 0.1 eV, and their lifetimes, which would smooth peaks and dips, are left out.", "A reflectance is a flat surface's at normal incidence, and the colour is that of its mirror reflection in daylight. They and ε are means over polarisations. The film is free-standing and has that mean ε, and the sunlight is AM1.5G. The sphere is far smaller than the wavelength, and a value for a range is a mean over photon energy. The dip is the lowest clear local minimum from 390 to 750 nm, and its place is only rough.", "The lowest plasmon is taken as the first energy at which ε₁ rises through zero with an ε₂ under 2, or under 5 if that zero is sharp. The strongest peak of energy loss can lie far higher. Over 8 eV ε₁ often grazes zero, so the plasmon can be many eV wide, and another zero could have counted. Its energy hasn't been tested against measurement."], "values": {"unscreened_plasma_energy_of_free_electrons_eV": 3.84, "least_unscreened_plasma_energy_over_polarisations_eV": 3.38, "polarisation_of_plasmon_and_onset": "across c", "lowest_plasmon_eV": 12.35, "interband_onset_eV": null, "reflectance_percent": {"450 nm": 51, "550 nm": 50, "633 nm": 54, "650 nm": 55}, "permittivity_at_633_nm": {"ε1": -4.1, "ε2": 18}, "dip_in_reflectance": {"wavelength_nm": 410, "reflectance_percent": 48}, "interband_ε2": {"0.5 eV": 54, "0.75 eV": 21, "1 eV": 22, "1.25 eV": 30, "1.5 eV": 23, "2 eV": 17, "3 eV": 10, "5 eV": 6.9}, "plasmonic_quality_−ε1/ε2_at_633_nm": 0.23, "colour_CIELAB": {"L*": 77, "a*": 2, "b*": 0, "C*": 2}, "sunlight_absorbed_by_an_opaque_piece_percent": 44, "daylight_through_a_10_nm_film_percent": 27, "width_of_hyperbolic_range_eV": 0.0, "absorption_of_a_small_sphere_in_water_um2_per_um3": {"400 to 700 nm": 16, "700 to 1350 nm": 5.9}, "mean_interband_ε2_from_800_to_2500_nm": 27}, "structure": {"cell": {"a": 7.7, "c": 4.589}, "sites": [["Sr", "3f", 0.4107, 0, 0], ["Pd", "1a", 0, 0, 0], ["Sn", "3g", 0.7617, 0, 0.5], ["Ge", "2d", "1/3", "2/3", 0.5]], "relaxed_in": "r²SCAN", "starting_structure": "a calculated one from the Alexandria database"}, "ground_state": {"method": "r²SCAN", "program": "dft", "energy_above_hull_meV_per_atom": 62, "magnetic_order": "none"}, "notes_on_the_results": {"notes": ["The free electrons' plasma energy is 3.84 eV (4.1 across c and 3.4 along c). The plasmon is given for light polarised across c, where the crystal conducts best. That polarisation's ε₁ first rises through zero at 1.04 eV, but with an ε₂ of 30 that is too damped to count as a plasmon. The lowest zero that is sharp, or has little loss, is the plasmon at 12.35 eV.", "Up to 8 eV, the mean ε₂ of the transitions between bands has a local peak of 30 at 1.3 eV. For light polarised across c, the ε₂ of the transitions between bands is already over 1 at 0.3 eV, the lowest energy that is looked at, so no onset is given. A clear window, in which it stays under 1 just above the plasmon, is looked for only where the plasmon lies under 5 eV.", "At 633 nm, by axis, ε is −6.9 + 23i across c and 1.5 + 9.3i along c. Depending on the polarisation, it reflects 62% across c and 38% along c, a contrast of 24 points.", "The absorption of a small sphere of it in water has no strong, clear peak between 0.5 and 5 eV, but rises to 88 μm² per μm³ by 5 eV. The sphere's plasmon needs ε₁ near −3.5 and a small ε₂.", "From 1.72 eV to 5.07 eV, ε₁ is negative for one polarisation and positive for another, and that is the widest of several such stretches. But to count as hyperbolic it has to be larger in size than ε₂ in both, and no such range is 0.05 eV wide. Within that stretch it comes nearest at 3.20 eV, where ε is −6.3 + 11i across c and 6.0 + 8.2i along c."]}, "run_times": {"this_property": ["r²SCAN single point with independent-particle optics (9 atoms, 360 k-points, 146 bands, k·p interpolation between the k-points): 2.2 min on 4 vCPUs (AMD EPYC)."]}}